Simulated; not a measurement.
{"series": "Co(CH2CHCH2)(CO)* → Co(CO)* + CH2CHCH2*, on the clean faces of conductors", "what_changes": "the face", "about": "These values are gathered from the members' own records, and the series may have further members that aren't given here. A pair of members is compared in the methods that have both. The methods disagree on it if two put it in opposite orders, each by more than any stated margin, and it's otherwise too close to tell if one is within that margin. Signs are counted likewise. A percentage is null where the mean size is within the margin. Agreement between methods doesn't show that they're right.", "quantities": [{"quantity": "the reaction's energy, in eV", "methods_and_checks": ["Plane-wave PAW DFT. rev-vdW-DF2 made the structures and vibrations, from starts that learned potentials proposed, and r²SCAN+rVV10, optB88-vdW and RPBE are single points on those structures. optB88-vdW is close kin to rev-vdW-DF2, so their agreement shows little, and RPBE has no dispersion, so it binds large fragments too weakly. A star marks what is adsorbed. Each fragment is alone in its cell on a clean face, where a film that grows is crowded and rough. Energies are electronic, with no zero-point energy unless they say so. Against 9 binding energies of H, O and small molecules on Ru, Rh and Ir, derived from measurements, the mean absolute error was 0.33 eV (29% of the mean size) in rev-vdW-DF2, 0.49 (43%) in r²SCAN+rVV10, 0.33 (29%) in optB88-vdW and 0.29 (25%) in RPBE. In rev-vdW-DF2, all of them were too strong. RPBE's error is mostly that of NH₃ and two alkanes, which it binds too weakly or not at all. In rev-vdW-DF2, 7 differences between them of over 0.2 eV (0.61 on average) were 25% off, and 100% had the right sign. So rev-vdW-DF2 missed our pass mark (0.2 eV and 25%, with differences under 50% off and 85% right in sign). Trends between faces are barely tested. No measured case had a halogen, a precursor or a large ligand, or was on Mo or a compound. In all 26 whole reactions that were checked against tabulated enthalpies (of metal halides, carbonyls and RuO₄), all four methods put the way from the gaseous precursor to the film too far uphill, by a mean 1.6 to 1.9 eV a molecule (47% to 57% of the mean size). Their spread doesn't show this error, and how it's shared among the steps is unknown."], "members": [{"member": "Co(0001)", "note": "Co(CO)* has a ligand that touches its Co only by another atom than the usual C, which is 2.40 Å away.", "rev-vdW-DF2": -0.02, "r²SCAN+rVV10": -0.1, "optB88-vdW": 0.06, "RPBE": 0.19}, {"member": "CoAl(110)", "note": "Co(CO)* has a moment, but r²SCAN+rVV10 would make the whole slab a magnet. So that method ran without spin, and its energy includes rev-vdW-DF2's change with spin, of -0.35 eV.", "rev-vdW-DF2": 0.25, "optB88-vdW": 0.15, "RPBE": -0.22}, {"member": "CoSi(100)", "note": "Co(CO)* has a moment, but r²SCAN+rVV10 would make the whole slab a magnet. So that method ran without spin, and its energy includes rev-vdW-DF2's change with spin, of -0.05 eV.", "rev-vdW-DF2": 0.38, "r²SCAN+rVV10": 0.42, "optB88-vdW": 0.32, "RPBE": 0.25}, {"member": "CoSi₂(110)", "rev-vdW-DF2": -1.29, "r²SCAN+rVV10": -1.43, "optB88-vdW": -1.18, "RPBE": -1.29}, {"member": "CoSi₂(111)", "rev-vdW-DF2": -0.29, "r²SCAN+rVV10": -0.47, "optB88-vdW": -0.28, "RPBE": -0.46}]}, {"quantity": "the barrier, as the rise from the reactants to the highest of them, the top and the products, in eV", "methods_and_checks": ["Plane-wave PAW DFT. rev-vdW-DF2 made the structures and vibrations, from starts that learned potentials proposed, and r²SCAN+rVV10, optB88-vdW and RPBE are single points on those structures. optB88-vdW is close kin to rev-vdW-DF2, so their agreement shows little, and RPBE has no dispersion, so it binds large fragments too weakly. A star marks what is adsorbed. Each fragment is alone in its cell on a clean face, where a film that grows is crowded and rough. Energies are electronic, with no zero-point energy unless they say so. Against 15 barriers of small molecules on Ru, Rh, Ir and NiAl, derived from measurements (three are those of functionals that match molecular beams, one of them RPBE), the mean absolute error was 0.41 eV (46% of the mean size) in rev-vdW-DF2, 0.50 (55%) in r²SCAN+rVV10, 0.35 (39%) in optB88-vdW and 0.16 (18%) in RPBE. On average rev-vdW-DF2 put the 7 from the gas 0.56 eV (77%) too low, the 5 splittings on the surface 0.29 eV (31%) too low and the 3 recombinations 0.28 eV (22%) too high. In rev-vdW-DF2, 29 differences between them of over 0.2 eV (0.87 on average) were 58% off, and 86% had the right sign. So rev-vdW-DF2 missed our pass mark (0.2 eV and 25%, with differences under 50% off and 85% right in sign). RPBE met it. Trends between faces are barely tested. No measured case had a halogen, a precursor or a large ligand, or was on Mo or a silicide. In all 26 whole reactions that were checked against tabulated enthalpies (of metal halides, carbonyls and RuO₄), all four methods put the way from the gaseous precursor to the film too far uphill, by a mean 1.6 to 1.9 eV a molecule (47% to 57% of the mean size). Their spread doesn't show this error, and how it's shared among the steps is unknown."], "members": [{"member": "Co(0001)", "note": "Co(CO)* has a ligand that touches its Co only by another atom than the usual C, which is 2.40 Å away.", "rev-vdW-DF2": 0.52, "r²SCAN+rVV10": 0.85, "optB88-vdW": 0.56, "RPBE": 0.78}, {"member": "CoAl(110)", "note": "Co(CO)* has a moment, but r²SCAN+rVV10 would make the whole slab a magnet. So that method ran without spin, and its energy includes rev-vdW-DF2's change with spin, of -0.35 eV. The top has a force of 0.42 eV/Å in the run that gave its energy. The top has a moment, but r²SCAN+rVV10 would make the whole slab a magnet. So that method ran without spin, and its energy includes rev-vdW-DF2's change with spin, of -0.16 eV. ", "rev-vdW-DF2": 0.85, "optB88-vdW": 0.75, "RPBE": 0.52}, {"member": "CoSi(100)", "note": "Co(CO)* has a moment, but r²SCAN+rVV10 would make the whole slab a magnet. So that method ran without spin, and its energy includes rev-vdW-DF2's change with spin, of -0.05 eV. On a rigid slab the saddle has no imaginary mode, so its lowest one is left out of the rates. The top has a moment, but r²SCAN+rVV10 would make the whole slab a magnet. So that method ran without spin, and its energy includes rev-vdW-DF2's change with spin, of -0.14 eV. ", "rev-vdW-DF2": 1.03, "optB88-vdW": 0.9, "RPBE": 0.81}, {"member": "CoSi₂(110)", "rev-vdW-DF2": 1.33, "r²SCAN+rVV10": 1.34, "optB88-vdW": 1.37, "RPBE": 1.48}, {"member": "CoSi₂(111)", "rev-vdW-DF2": 0.63, "r²SCAN+rVV10": 0.7, "optB88-vdW": 0.49, "RPBE": 0.31}]}]}